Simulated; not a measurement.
{"formula": "NbRh", "space_group": "Pmma", "property": "orbital make-up of the electronic states", "method": {"name": "r²SCAN, with Löwdin's projections of the states", "program": "our DFT code", "known_error": "In our tests on 61 crystals, our DFT code and VASP agreed within 0.05 eV on a centre and 1 point on a share nine times in ten, but another choice of orbitals often changes a share by 10 to 60% of itself, and typically moves a centre by 0.1 eV, or by 0.3 for an early metal's d and 0.7 for a metal's p."}, "notes": ["Our DFT code projects the states on free atoms' orbitals, made orthogonal by Löwdin's method, and our own script averages over energy, so counts and shares are approximate.", "A shell's centre is the mean energy of the middle 80% of its filled states, over all its element's atoms, and its marks are the means around their 10% and 90% points. Its count includes its share of the bonds, so a formally empty shell has one too.", "Energies are from the Fermi level, and states are counted down to −12 eV, or −17 for Nb 4d. A shell may have gaps between its marks, so its centre is a mean and needn't be a level. Weight in a distant band can pull a mark far out, and the centre too.", "Densities of states are of both spins, and are converged to about 5%, except beside narrow peaks and in dips. Those at the Fermi level are averaged over about 0.1 eV, so beside a steep edge they take in its tail.", "The rest of the states lies in shells that aren't named, such as most elements' outer s, or in no orbital, as between the atoms. Most metals' empty p shells aren't projected on, so their neighbours' counts and shares take in part of that weight."], "caution": "The crystal's structure or ground state is in some doubt; see the notes after the results.", "values": {"filled_shells": {"Nb 4d": {"electrons_per_atom": 4.1, "centre_eV": -2.43, "lower_mark_eV": -4.8, "upper_mark_eV": -0.3}, "Rh 4d": {"electrons_per_atom": 8.2, "centre_eV": -2.99, "lower_mark_eV": -4.7, "upper_mark_eV": -1.1}}, "states_at_the_fermi_level_per_eV_per_atom": 0.83, "mean_states_per_eV_per_atom_in_ranges_from_the_fermi_level": {"−1.5 to 0 eV": 1.05, "−0.3 to 0 eV": 0.96, "0 to 0.3 eV": 0.79, "0 to 1.5 eV": 0.74}, "shares_at_the_fermi_level_percent": {"Nb 4d": 62, "Rh 4d": 26, "the rest": 12}, "states_at_the_fermi_level_per_eV_per_atom_of_its_element": {"Nb 4d": 1.02, "Rh 4d": 0.43}}, "structure": {"cell": {"a": 13.683, "b": 2.843, "c": 4.826}, "sites": [["Nb", "2e", 0.25, 0, 0.0471], ["Nb", "4i", 0.0846, 0, 0.6704], ["Rh", "2f", 0.25, 0.5, 0.5345], ["Rh", "4j", 0.0826, 0.5, 0.1724]], "relaxed_in": "r²SCAN", "starting_structure": "a calculated one from the Materials Project"}, "ground_state": {"method": "r²SCAN", "program": "our DFT code", "energy_above_hull_meV_per_atom": 6, "magnetic_order": "none"}, "notes_on_the_results": {"notes": ["Within 1.5 eV of the Fermi level the density of states, per eV and atom and averaged over about 0.1 eV, is highest (1.18) at −0.90 eV. Within 1.5 eV of the Fermi level it is lowest (0.58) at +1.05 eV.", "The remaining notes are on the crystal's structure and ground state.", "Another structure of this formula, a measured one (COD 2310202) in space group P4/mmm, lies 6 meV per atom below the crystal."]}, "run_times": {"this_property": ["Our DFT code, r²SCAN single point with density of states (12 atoms, 288 k-points, 1,610-point k-mesh for the density of states): 31 s on 16 vCPUs (AMD EPYC)."]}}